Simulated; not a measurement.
{"material": "amorphous Hf₅₀Y₂₈Ti₁₄Zr₈ oxide", "family": "amorphous high-κ oxides", "design": {"base": "Hf", "second": "Ti", "second_percent": 14, "third": "Zr", "third_percent": 8, "fourth": "Y", "fourth_percent": 28, "nitrogen": 0}, "nominal_atomic_percent": {"Hf": 17.48, "O": 65.03, "Ti": 4.9, "Y": 9.79, "Zr": 2.8}, "method": "One cell of this glass, which learned potentials quenched from the melt and DFT then relaxed. One cell's values scatter about the glass's. Springs kept the hot anions from pairing. So fast a quench leaves more disorder than a real glass has, and the composition may really crystallise or unmix. VASP then calculated the cells in r²SCAN+rVV10 at one k-point, without spin. A cell counts as relaxed if no force is over 0.15 eV/Å. A learned potential proposes how the ions follow a strain or a field, and directions in which it slides are pinned. That can leave one cell's modulus a fifth too high. The moduli are Voigt's averages, an upper bound. Neighbours are counted within 1.32 times the cation's usual distance to its three nearest anions, and their means are over the cations. The mean bond length averages each kind of bond's median. The formation energy is from the elements' crystals and molecules, whose runs had their own cutoff and k-meshes, with no correction. The electrons' responses are plain r²SCAN's. The spectrum is of independent electrons on a finer mesh, with the empty bands raised by HSE06's shift. Tauc's line is fitted where α is 30,000 to 200,000 per cm, and no gap is given where it ends well below the cells' lowest transitions. The index is at 633 nm, from ε∞ in a finite field, with that spectrum's dispersion.", "check_against_measurements": {"summary": "Against measurements on dense films and bulk glasses of oxides and oxynitrides, this method's mean error, and its root-mean-square error in a change, were: density 1% low and 5% (45 cases); Young's modulus 18% low and 21% (29 cases); index 1% high and 3% (34 cases); dielectric constant κ 3% low and 37% (76 cases); Tauc gap 13% low and 23% (31 cases, and 1 with no value). Over amorphous materials of all sorts, they were 1% high and 2% for 50 bond lengths, and 1% high and 13% for 53 coordination numbers. No formation energy or thermal conductivity was compared.", "properties": {"density": {"bar": "met", "least_change_taken_as_resolved": "12%"}, "Young's modulus": {"bar": "missed, with an error in a change of 21% (23% among films), against a bar of 11% and 64% for predicting no change", "least_change_taken_as_resolved": "26%"}, "refractive index": {"bar": "missed, with an error in a change of 4.1% among films, against a bar of 3.5% and 19% for predicting no change", "least_change_taken_as_resolved": "7%"}, "dielectric constant κ": {"bar": "missed, with an error in a change of 37% (45% among films), against a bar of 15% and 90% for predicting no change", "least_change_taken_as_resolved": "57%"}, "Tauc gap": {"bar": "missed, with an error in a change of 23%, against a bar of 9% and 39% for predicting no change", "least_change_taken_as_resolved": "26%"}, "mean bond length": {"bar": "missed, with an error in a change of 2.7% among films, against a bar of 2% and 22% for predicting no change", "least_change_taken_as_resolved": "4%"}, "mean coordination number": {"bar": "missed, with an error in a change of 13% (15% among films), against a bar of 10% and 69% for predicting no change", "least_change_taken_as_resolved": "17%"}}}, "atoms_in_the_cell": {"Hf": 18, "O": 67, "Ti": 5, "Y": 10, "Zr": 3}, "density_g_per_cm3": 7.055, "youngs_modulus_gpa": 104.564, "mean_coordination": 6.25, "mean_bond_length_angstrom": 2.138, "formation_energy_ev_per_atom": -3.707, "bulk_modulus_gpa": 99.442, "shear_modulus_gpa": 39.466, "failures": [], "structure_from_the_learned_potential": {"cubic_cell_side_angstrom": 11.064, "positions_angstrom": {"Hf": [[9.511, 5.565, 0.35], [1.466, 0.666, 8.113], [9.09, 1.158, 4.535], [1.719, 4.473, 6.821], [9.376, 11.013, 8.008], [10.841, 3.408, 9.276], [7.991, 5.312, 3.238], [1.901, 6.179, 3.282], [8.514, 10.852, 1.017], [3.027, 0.67, 0.297], [7.546, 8.605, 9.356], [3.858, 1.824, 5.802], [5.029, 6.209, 7.33], [7.188, 5.17, 9.336], [6.906, 1.944, 6.982], [9.476, 8.382, 3.27], [4.912, 9.813, 6.849], [6.905, 7.806, 1.393]], "O": [[6.215, 8.795, 5.765], [2.185, 7.855, 10.046], [1.186, 8.547, 5.9], [1.904, 1.606, 1.966], [0.57, 9.963, 8.668], [4.107, 9.477, 4.676], [4.108, 7.932, 7.411], [1.062, 5.292, 5.085], [7.203, 1.1, 0.472], [10.675, 1.475, 8.946], [8.396, 2.774, 5.654], [2.181, 1.587, 9.76], [1.627, 4.261, 8.96], [4.418, 3.851, 2.311], [9.094, 4.421, 9.748], [4.577, 1.914, 0.163], [10.257, 0.888, 1.305], [6.043, 6.139, 5.596], [7.916, 0.997, 2.976], [9.111, 10.022, 10.188], [6.559, 4.437, 0.136], [10.254, 10.453, 3.809], [6.112, 9.743, 8.458], [9.224, 4.33, 1.966], [5.282, 6.97, 0.19], [10.42, 9.291, 1.552], [5.256, 4.936, 8.851], [1.693, 9.993, 3.236], [4.337, 1.451, 3.564], [10.876, 6.824, 10.912], [5.302, 8.539, 2.343], [5.339, 1.991, 8.417], [10.699, 3.777, 7.234], [1.456, 10.304, 0.538], [7.977, 6.829, 10.511], [2.473, 6.941, 1.552], [1.681, 4.31, 2.488], [9.698, 8.385, 5.275], [11.011, 0.358, 6.598], [6.849, 6.935, 8.205], [1.156, 6.395, 7.418], [3.004, 3.383, 4.651], [7.597, 4.038, 7.645], [5.45, 3.053, 5.901], [6.081, 6.034, 2.484], [9.143, 5.321, 4.853], [7.597, 7.458, 3.906], [7.835, 1.081, 8.629], [8.313, 0.341, 6.278], [6.77, 9.363, 0.015], [5.439, 0.559, 6.185], [3.845, 10.564, 1.819], [8.783, 6.835, 1.875], [7.973, 9.392, 2.271], [3.605, 4.993, 6.737], [3.641, 4.692, 11.006], [0.109, 4.151, 0.108], [10.678, 2.123, 3.999], [2.453, 2.395, 7.19], [3.983, 10.377, 10.281], [2.389, 0.552, 4.991], [8.779, 9.047, 7.847], [2.968, 10.524, 7.4], [9.454, 6.156, 7.096], [0.165, 7.202, 3.549], [3.705, 6.52, 4.132], [6.849, 3.728, 3.459]], "Ti": [[9.075, 4.349, 6.499], [5.116, 5.243, 0.866], [2.945, 2.924, 2.881], [3.442, 10.748, 3.565], [0.429, 10.701, 2.013]], "Y": [[0.098, 8.936, 10.54], [5.93, 0.474, 9.895], [2.072, 8.385, 7.939], [3.734, 8.61, 0.573], [7.939, 7.575, 6.212], [3.806, 3.222, 9.326], [1.777, 5.804, 10.788], [6.162, 2.102, 2.145], [5.002, 4.564, 4.443], [10.932, 2.922, 2.074]], "Zr": [[0.785, 10.307, 5.125], [5.354, 7.812, 4.163], [10.999, 6.843, 5.799]]}}, "structure_relaxed_by_dft": {"cubic_cell_side_angstrom": 11.02, "positions_angstrom": {"Hf": [[9.476, 5.525, 0.399], [1.36, 0.652, 8.171], [9.203, 1.112, 4.511], [1.636, 4.446, 6.818], [9.297, 10.916, 7.954], [10.882, 3.319, 9.35], [7.979, 5.35, 3.272], [1.909, 6.164, 3.284], [8.554, 10.926, 1.063], [2.941, 0.742, 0.245], [7.436, 8.55, 9.335], [3.911, 1.864, 6.098], [4.981, 6.122, 7.346], [7.207, 5.118, 9.34], [6.943, 1.868, 6.814], [9.447, 8.395, 3.264], [4.835, 9.746, 6.751], [6.841, 7.807, 1.409]], "O": [[6.157, 8.712, 5.747], [2.146, 7.826, 10.009], [1.171, 8.527, 5.813], [1.931, 1.614, 1.964], [0.464, 9.885, 8.644], [4.059, 9.415, 4.643], [4.045, 7.853, 7.379], [1.055, 5.253, 5.055], [7.146, 1.052, 0.381], [10.5, 1.409, 8.891], [8.469, 2.732, 5.622], [1.872, 1.763, 9.829], [1.601, 4.341, 8.971], [4.432, 3.851, 2.289], [9.107, 4.349, 9.748], [4.522, 1.941, 10.998], [10.309, 0.982, 1.28], [6.008, 6.065, 5.624], [8.063, 1.072, 2.886], [8.96, 9.947, 10.194], [6.602, 4.395, 0.231], [10.342, 10.387, 3.885], [6.016, 9.685, 8.368], [9.255, 4.349, 2.055], [5.257, 6.899, 0.192], [10.359, 9.359, 1.585], [5.296, 4.842, 8.877], [1.808, 10.083, 3.215], [4.497, 1.47, 3.248], [10.844, 6.81, 11.014], [5.242, 8.542, 2.355], [4.967, 1.838, 8.098], [10.671, 3.727, 7.299], [1.431, 10.286, 0.535], [7.964, 6.791, 10.471], [2.549, 6.958, 1.584], [1.77, 4.302, 2.524], [9.591, 8.308, 5.26], [10.993, 0.356, 6.565], [6.771, 6.864, 8.202], [1.117, 6.38, 7.361], [3.106, 3.299, 4.709], [7.574, 3.96, 7.631], [5.53, 3.022, 5.846], [6.018, 6.032, 2.527], [9.102, 5.362, 4.907], [7.526, 7.469, 3.874], [7.683, 1.031, 8.522], [8.308, 0.295, 6.189], [6.45, 9.238, 10.968], [5.466, 0.487, 6.024], [3.855, 10.541, 1.654], [8.724, 6.829, 1.879], [7.932, 9.392, 2.188], [3.589, 4.772, 6.924], [3.628, 4.671, 10.97], [0.134, 4.145, 0.186], [10.84, 2.042, 4.044], [2.259, 2.358, 7.244], [3.73, 10.431, 10.015], [2.668, 0.697, 4.856], [8.681, 8.979, 7.82], [2.778, 10.5, 7.158], [9.415, 6.106, 7.153], [0.129, 7.169, 3.5], [3.675, 6.438, 4.209], [6.889, 3.736, 3.45]], "Ti": [[9.059, 4.322, 6.559], [5.087, 5.21, 0.89], [3.036, 2.824, 2.947], [3.626, 10.754, 3.455], [0.484, 10.734, 2.045]], "Y": [[0.046, 8.896, 10.551], [5.804, 0.454, 9.764], [2.003, 8.338, 7.897], [3.765, 8.62, 0.452], [7.866, 7.48, 6.206], [3.7, 3.283, 9.235], [1.777, 5.796, 10.824], [6.233, 2.238, 1.98], [5.033, 4.506, 4.405], [10.981, 2.978, 2.15]], "Zr": [[1.078, 10.384, 5.164], [5.301, 7.738, 4.146], [10.918, 6.827, 5.738]]}}, "run_times": ["melt and quench on the learned potential PET-MAD-S 1.6 (with VASP's single points, to correct its pressure), 6 runs (100 to 103 atoms): 4,330 to 12,809 s each on 4 vCPUs (AMD EPYC, Intel Xeon).", "r²SCAN+rVV10 relaxation in VASP, 6 runs (100 to 103 atoms): 393 to 1,565 s each on 16 vCPUs (AMD EPYC, Intel Xeon).", "r²SCAN response to a field in VASP, 4 runs (100 to 103 atoms): 869 to 2,163 s each on 16 vCPUs (AMD EPYC, Intel Xeon).", "r²SCAN+rVV10 force constants in VASP, 4 runs (100 to 103 atoms): 525 to 1,603 s each on 16 vCPUs (AMD EPYC, Intel Xeon).", "r²SCAN+rVV10 elastic constants in VASP, 6 runs (100 to 103 atoms): 641 to 1,733 s each on 16 vCPUs (AMD EPYC, Intel Xeon).", "HSE06 levels in VASP, 4 runs (100 to 103 atoms): 214 to 301 s each on 16 vCPUs (AMD EPYC, Intel Xeon).", "r²SCAN optical spectrum in VASP, 4 runs (100 to 103 atoms): 503 to 1,162 s each on 16 vCPUs (AMD EPYC, Intel Xeon)."]}